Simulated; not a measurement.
{"formula": "ZrCo6Al5", "space_group": "Cmmm", "property": "relaxed structure and formation energy", "method": {"name": "r²SCAN", "program": "dft", "known_error": "On magnetic metals in our tests, it missed measured formation enthalpies by 0.08 eV per atom and volumes by 2% on average. Its competing phases and elements may have used any of our builds. Put on one zero, their energies agreed within 0.13 meV per atom in nine of ten, but about one magnetic run in fifty ended in another state."}, "notes": ["A learned potential took the relaxation's first steps, and DFT finished it. No distortion of lower symmetry was looked for, except any that an order of spins or orbitals brings, so the crystal may be unstable against one.", "The hull is built from a list of measured and predicted phases of these elements, in the same method. Most of those were relaxed by a learned potential and then loosely by DFT, which in a few left the potential's cell as it was.", "In our tests the cohesive energies of 22 transition metals missed by 0.4 eV per atom on average, and a compound carries its elements' errors in proportion.", "The states at the Fermi level are averaged over about 0.1 eV.", "A label such as Co1 counts that element's sites, in the structure's order.", "The formation energy is relative to ω-Zr (lower in r²SCAN than its usual form), ferromagnetic fcc Co (lower in r²SCAN than its usual form) and fcc Al.", "Our list of phases has no other structure of this formula, so none was compared.", "r²SCAN puts the magnetic metals Cr, Fe and Co too low in energy beside many of their compounds, so one that has been made can seem unstable, most of all where that element is among its competing phases. In our tests, the formation energies of CoSb, Co₂P, Zr₂Co, HfCo₂, FeGe, FeSi and Cr₃Si lay about 0.1 to 0.2 eV per atom above measured ones, but those of Pt's alloys with Cr or Fe (CrPt₃, FePt, FePt₃ and Fe₃Pt) lay about as far below.", "r²SCAN can give a metal moments that are too large, or that the real one lacks, and can choose the wrong order."], "values": {"formation_energy_eV_per_atom": -0.475, "energy_above_hull_meV_per_atom": 54, "cohesive_energy_eV_per_atom": 4.81, "band_gap_eV": 0.0, "states_at_fermi_level_per_eV_per_atom": 0.25, "unenhanced_sommerfeld_coefficient_mJ_per_K2_per_mol_of_atoms": 0.59, "density_g_per_cm3": 6.53, "volume_Å3_per_atom": 12.29, "magnetic_order": "antiferromagnetic", "kind_of_order_is_decided_in_this_method": true, "net_moment_μB_per_formula_unit": 0.0, "dimensions_of_bonding": 3, "is_polar": false, "nearest_neighbours_Å": {"Co–Al": 2.47, "Zr–Co": 2.56}, "neighbours": {"Zr": "8 Co (4 at 2.56 and 4 at 2.58 Å) and 6 Al (2 at 2.87 and 4 at 2.96 Å)", "Co1": "6 Al (2 at 2.47, 2 at 2.48 and 2 at 2.60 Å), 2 Zr at 2.56 Å and 6 Co (1 at 2.73, 4 at 2.95 and 1 at 3.01 Å)", "Co2": "7 Al at 2.47 to 2.54 Å, 1 Zr at 2.58 Å and 6 Co at 2.78 to 2.96 Å", "Al1": "8 Co (4 at 2.48 and 4 at 2.53 Å), 2 Zr at 2.87 Å and 4 Al at 2.92 Å", "Al2": "8 Co (2 at 2.48, 4 at 2.54 and 2 at 2.60 Å), 4 Al (2 at 2.86 and 2 at 2.87 Å) and 2 Zr at 2.96 Å", "Al3": "8 Co (4 at 2.47 and 4 at 2.49 Å) and 6 Al (2 at 2.87, 2 at 2.92 and 2 at 2.94 Å)"}, "lowest_mixture_of_other_formulas": [{"formula": "CoAl", "space_group": "Pm-3m", "share_of_atoms": 0.667, "formation_energy_eV_per_atom": -0.537, "structure_is_from": "the Materials Project"}, {"formula": "Co2ZrAl", "space_group": "Fm-3m", "share_of_atoms": 0.333, "formation_energy_eV_per_atom": -0.513, "structure_is_from": "the Materials Project"}], "energy_above_that_mixture_meV_per_atom": 54}, "structure": {"cell": {"a": 4.139, "b": 12.425, "c": 5.738}, "sites": [["Zr", "2a", 0, 0, 0], ["Co", "4l", 0, 0.5, 0.2625], ["Co", "8n", 0, 0.1697, 0.2578], ["Al", "2d", 0, 0, 0.5], ["Al", "4i", 0, 0.3295, 0], ["Al", "4j", 0, 0.3343, 0.5]], "relaxed_in": "r²SCAN", "before_relaxation": {"source": "a calculated one from the Alexandria database", "space_group": "Cmmm", "cell": {"a": 4.112, "b": 12.34, "c": 5.886}, "sites": [["Zr", "2a", 0, 0, 0], ["Co", "4l", 0, 0.5, 0.2633], ["Co", "8n", 0, 0.1706, 0.2576], ["Al", "2d", 0, 0, 0.5], ["Al", "4i", 0, 0.3297, 0], ["Al", "4j", 0, 0.3347, 0.5]]}}, "run_times": {"relaxation_and_ground_state": ["The learned potential PET-OMat, first guess at the structure, which DFT may not use (12 atoms): 8 s on 4 vCPUs (AMD EPYC).", "r²SCAN single point, 2 runs (12 atoms): 14 s (72 k-points, spin-polarised) and 15 s (320 k-points, light settings) on 4 vCPUs (AMD EPYC).", "r²SCAN single point, 35 runs (spin-polarised): from 8 s (12 atoms, 320 k-points, light settings) to 55 s (24 atoms, 288 k-points) on 16 vCPUs (AMD EPYC), summing to 13 min.", "r²SCAN relaxation, 3 runs (spin-polarised, 5 steps): from 17 s (12 atoms, 270 k-points) to 55 s (24 atoms, 150 k-points) on 16 vCPUs (AMD EPYC), summing to 97 s.", "r²SCAN single point, 4 runs (24 atoms, 160 k-points, spin-polarised, light settings): 25 to 93 s each on 16 vCPUs (AMD EPYC), summing to 3.9 min.", "r²SCAN single point with band energies (12 atoms, 576 k-points, bands at 256 k-points, spin-polarised): 42 s on 16 vCPUs (AMD EPYC).", "Together these used 5.2 vCPU-hours."]}}